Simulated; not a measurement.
{"formula": "Ba4PdRe2O12", "space_group": "C2/m", "property": "refractive index and optical absorption", "method": {"name": "r²SCAN by independent particles, moved to HSE06's gap, without excitons, local fields, phonons or spin–orbit coupling", "program": "dft", "known_error": "In our tests on 54 crystals with direct gaps over 1.2 eV, it missed the refractive index measured below the gap by 3% on average, while Abbe numbers were about a quarter too high, and absorption near the edge was often only half the measured."}, "notes": ["If p, d or f levels of Re form a band edge, spin–orbit coupling mixes them, which can brighten a weak or forbidden transition, though not one that parity forbids.", "If this gap lies between the filled and the empty d levels of Pd, excitations within that shell can absorb light far below it.", "The onsets share the error of HSE06's gap. We have no test on such crystals, and in our tests on nine compounds of Pd, Pt or Ir without moments, none an oxide, fluoride or chloride, HSE06 missed the measured gap by 0.3 eV on average, either way.", "Coordinates of k are in the reciprocal axes of the conventional cell.", "The remaining notes are on the crystal's structure and ground state.", "In our tests on compounds of Rh, Ir, Pd, Pt or Au with oxygen or a halogen, the gap in r²SCAN was typically 30 to 50% narrower than HSE06's, which may itself be too wide."], "caution": "Some of these results are doubtful; see the notes after them.", "values": {"refractive_index_at_long_wavelengths": 2.37, "electronic_permittivity": 5.62, "refractive_index_at_589_nm": 2.56, "refractive_index_at_589_nm_by_polarisation": {"nearly perpendicular to the bc plane": 2.44, "at 3° from c": 2.61, "along b": 2.61}, "birefringence_at_long_wavelengths": 0.114, "birefringence_at_589_nm": 0.166, "abbe_number": null, "onset_of_direct_absorption_at_1_per_μm_eV": 2.76, "onset_above_band_gap_eV": 0.25, "onset_of_direct_absorption_at_10_per_μm_eV": 3.03, "direct_absorption_at_589_nm_per_μm": 0, "efficiency_of_an_ideal_solar_cell_0.5_μm_thick_by_direct_absorption_percent": 8.3}, "structure": {"cell": {"a": 10.355, "b": 5.59, "c": 9.858, "beta": 105.88}, "sites": [["Ba", "4i", 0.1379, 0, 0.3949], ["Ba", "4i", 0.275, 0, 0.8616], ["Pd", "2a", 0, 0, 0], ["Re", "4i", 0.4417, 0, 0.2641], ["O", "4i", 0.2789, 0, 0.1282], ["O", "4i", 0.3787, 0, 0.6321], ["O", "8j", 0.0011, 0.2508, 0.1495], ["O", "8j", 0.1097, 0.2635, 0.6361]], "relaxed_in": "r²SCAN", "starting_structure": "a guess, made by putting other elements into another crystal's structure, and relaxing or resizing it with learned potentials"}, "ground_state": {"method": "r²SCAN", "program": "dft", "energy_above_hull_meV_per_atom": 0, "magnetic_order": "none"}, "notes_on_the_results": {"notes": ["Every transition is moved up by 1.06 eV, which makes the least direct gap 2.51 eV, as in HSE06. That is also its band gap.", "The transition across r²SCAN's least direct gap, at the zone-boundary point k = (1, 0, 0), is weak: its Kane energy 2|p|²/m is 0.04 eV, as a mean over polarisations. The first transition at that point whose mean Kane energy is 1 eV or more lies 1.99 eV higher.", "The polarisations' onsets lie close together: their spread, from where one reaches 1 per μm to where all do, is 0.04 eV.", "Up to 10 eV, the mean ε₂, smoothed by 0.1 eV, has peaks of 5.3 at 3.4 eV and 9.3 at 5.3 eV.", "The mean index rises by 0.2223 from 656 to 486 nm, for an Abbe number of 7.0, which doesn't count, since the crystal absorbs at or near those wavelengths.", "Sunlight (AM1.5G) offers 6.1 mA/cm² above the band gap of 2.51 eV, of which a film 500 nm thick on a mirror, with no reflection at its front, absorbs 4.1. With only the radiative loss of a perfect absorber with that gap, a film's efficiency would be 8.3%.", "Spin–orbit coupling, which is left out, narrows the least direct gap by 0.07 eV, and may move the onsets by as much."]}, "run_times": {"this_property": ["HSE06 single point with band energies (19 atoms, 64 k-points, bands at 4 k-points): 80 s on 16 vCPUs (Intel Xeon).", "r²SCAN single point with independent-particle optics (19 atoms, 64 k-points, 174 bands, k·p interpolation between the k-points): 2.4 min on 4 vCPUs (Intel Xeon).", "r²SCAN single point with independent-particle optics (19 atoms, 64 k-points, 1 k-point for the optics, 60 empty bands): 42 s on 4 vCPUs (Intel Xeon).", "Together these used 34 vCPU-minutes."]}}